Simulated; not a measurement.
{"formula": "La12Co2Ir5", "space_group": "C2/m", "property": "Mössbauer parameters", "of": {"nucleus": "193Ir"}, "method": {"name": "r²SCAN", "program": "dft", "known_error": "These runs use's own PAW data, which differ from the ground state's."}, "notes": ["Spin–orbit coupling is left out, which can move the gradients at and beside Ir. In our tests it moved some heavy elements' by next to nothing, and Bi's in Bi₂Se₃ by over half.", "The remaining notes are on the crystal's structure and ground state.", "r²SCAN puts the magnetic metals Cr, Fe and Co too low in energy beside many of their compounds, so one that has been made can seem unstable, most of all where that element is among its competing phases."], "caution": "The crystal's structure or ground state is in some doubt; see the notes after the results.", "values": {"sites": {"Ir1": {"isomer_shift_mm_per_s": 3.42, "quadrupole_splitting_mm_per_s": -2.68, "Vzz_1e21_V_per_m2": -16.1, "asymmetry": 0.71, "Vzz_axis": "along b"}, "Ir2": {"isomer_shift_mm_per_s": 3.18, "quadrupole_splitting_mm_per_s": -1.48, "Vzz_1e21_V_per_m2": -9.14, "asymmetry": 0.54, "Vzz_axis": "at 89° to its shortest bond (to La)"}, "Ir3": {"isomer_shift_mm_per_s": 2.76, "quadrupole_splitting_mm_per_s": 4.19, "Vzz_1e21_V_per_m2": 25.9, "asymmetry": 0.54, "Vzz_axis": "towards a neighbouring La"}}, "mean_isomer_shift_mm_per_s": 3.06}, "structure": {"cell": {"a": 15.965, "b": 7.467, "c": 9.636, "beta": 106.49}, "sites": [["La", "4i", 0.0438, 0, 0.7983], ["La", "4i", 0.495, 0, 0.2021], ["La", "8j", 0.1497, 0.2528, 0.5564], ["La", "8j", 0.1729, 0.2518, 0.1085], ["Co", "4g", 0, 0.187, 0], ["Ir", "2c", 0, 0, 0.5], ["Ir", "4i", 0.3044, 0, 0.6486], ["Ir", "4i", 0.3197, 0, 0.1622]], "relaxed_in": "r²SCAN", "starting_structure": "a calculated one from the Alexandria database"}, "ground_state": {"method": "r²SCAN", "program": "dft", "energy_above_hull_meV_per_atom": 70, "magnetic_order": "none"}, "notes_on_the_results": {"notes": ["The parameters are for atoms at rest. Velocities are for the γ ray of 73 keV. The splitting has the sign of eQVzz, for the ground level's tabulated quadrupole moment Q of +751 mb (Stone, IAEA, INDC(NDS)-0833, 2021). A site's number counts its element's sites in the structure's order.", "By Löwdin's projections in the DFT code, Ir1's d orbitals hold 8.08 electrons, and dxy + dx²−y² − (dxz + dyz)/2 − dz² is −0.02, with z along the axis of Vzz; Ir2's d orbitals hold 8.11 electrons, and dxy + dx²−y² − (dxz + dyz)/2 − dz² is −0.03, with z along the axis of Vzz; Ir3's d orbitals hold 8.11 electrons, and dxy + dx²−y² − (dxz + dyz)/2 − dz² is +0.06, with z along the axis of Vzz. These counts move charge from anions to cations, so they compare only between sites with like neighbours, and to about 0.03 electron. A positive imbalance makes Vzz more positive, but uneven p orbitals, which aren't counted, often outweigh it.", "The isomer shift is against Ir metal, from the density at the nucleus by a straight line that is fitted to the measured shifts of 7 sites. So few sites make the known error itself unsure, and five of them are complex ions, which we calculated in salts of our own choice.", "The remaining notes are on the crystal's structure and ground state.", "The crystal's relaxation moved far from the starting structure."]}, "run_times": {"this_property": ["r²SCAN single point with electric field gradients (19 atoms, 405 k-points): 2.4 min on 16 vCPUs (Intel Xeon).", "r²SCAN single point with electric field gradients on a coarser k-mesh as a check (19 atoms, 192 k-points): 4.4 min on 4 vCPUs (Intel Xeon).", "r²SCAN single point (19 atoms, 192 k-points): 1.9 min on 16 vCPUs (Intel Xeon).", "Together these used 86 vCPU-minutes."]}}